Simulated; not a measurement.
{"formula": "MnF4", "space_group": "I4_1md", "property": "magnetic ordering temperature, exchange couplings and magnons", "method": {"name": "r²SCAN+U (U = 1.7 eV on Mn) fit to collinear orders' energies, with a classical Monte Carlo", "program": "The DFT code and UppASD 6.0.2", "known_error": "On oxides and fluorides with a U it was mostly too low, and came within a quarter of the measured ordering temperature for 7 of 9 in our first test but only 1 of 11 in a second, where it gave 0.1 to 2 times the measured one, and it was far too high for a ferromagnetic iodide."}, "notes": ["The couplings are from the energies of collinear orders, with the relaxed crystal held. 13 runs were made, in cells of up to 20 atoms. The k-meshes have 36 to 72 points.", "The Curie–Weiss temperature is much rougher than an ordering temperature, and can have the wrong sign where couplings compete.", "A coupling's neighbours are the number of such pairs that an atom of its first site has, on average.", "With the same couplings, quantum spins S would have mean-field and Curie–Weiss temperatures (S + 1)/S times as large as these classical ones.", "With a U the couplings and magnons may still be too strong. Classical spins order too low, which can hide that in the temperature.", "The remaining notes are on the crystal's structure and ground state.", "In our tests on five chlorides and bromides, the gap in r²SCAN with a U was up to 1.5 eV too narrow. We have tested no fluoride, whose gap may be several eV too narrow.", "r²SCAN+U can choose the wrong magnetic order, or give one to a crystal that really has none."], "values": {"curie_temperature_K": 14, "mean_field_temperature_K": 23, "curie_weiss_temperature_K": 23, "model_keeps_the_order": true, "magnon_bandwidth_meV": 8.7, "spin_wave_stiffness_meV_Å2": 6.2, "exchange_stiffness_pJ_per_m": 0.13, "mean_spins_with_what_they_induce_μB": {"Mn": 3.0}, "chief_couplings": [{"pair": "Mn–Mn", "distance_Å": 3.47, "neighbours": 4, "J_meV": 1.63}, {"pair": "Mn–Mn", "distance_Å": 5.3, "neighbours": 8, "J_meV": -0.04}, {"pair": "Mn–Mn", "distance_Å": 5.32, "neighbours": 4, "J_meV": 0.01}, {"pair": "Mn–Mn", "distance_Å": 5.71, "neighbours": 2, "J_meV": -0.01}, {"pair": "Mn–Mn", "distance_Å": 6.32, "neighbours": 2, "J_meV": -0.1}, {"pair": "Mn–Mn", "distance_Å": 6.32, "neighbours": 2, "J_meV": -0.04}]}, "measured": ["Measured on MnF4 (amorphous): Curie-Weiss temperature -10 K (90 to 295 K, magnetic susceptibility)."], "structure": {"cell": {"a": 6.323, "c": 5.707}, "sites": [["Mn", "4a", 0, 0, 0], ["F", "8b", 0, 0.2004, 0.7998], ["F", "8b", 0, 0.206, 0.2543]], "relaxed_in": "r²SCAN+U (U = 1.7 eV on Mn)", "starting_structure": "a calculated one from the Alexandria database"}, "ground_state": {"method": "r²SCAN+U", "program": "dft", "energy_above_hull_meV_per_atom": 0, "magnetic_order": "ferromagnetic"}, "notes_on_the_results": {"notes": ["They are fitted to E = −Σ J e·e over pairs of unit vectors, so a positive J favours parallel spins. There are 6 couplings, out to 6.3 Å, which take in those of longer bonds. The fit misses the energies by 0.00 meV per spin, where those energies span 6.6 meV per spin.", "All of one atom's couplings add up to: Mn +5.96 meV.", "In the model this order is stable against every small turn, so no spiral, canting or other order lies lower.", "The magnons are from linear spin-wave theory without anisotropy. Their stiffness is the geometric mean of three principal values that run from 3.7 to 8.0 meV Å²."]}, "run_times": {"this_property": ["r²SCAN+U single point, 13 runs (spin-polarised): from 13 s (10 atoms, 72 k-points) to 62 s (20 atoms, 48 k-points) on 4 vCPUs (Intel Xeon), summing to 8.2 min.", "UppASD, classical Heisenberg Monte Carlo temperature scan with the model's ground state and spin waves (2 spins and 22 couplings per cell, supercells of some thousands of spins): 15 s on 16 vCPUs (Intel Xeon).", "Together these used 37 vCPU-minutes."]}}